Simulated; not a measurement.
{"series": "Hf in the voids of amorphous equal alloys of Ru", "what_changes": "the other metal", "about": "These values are gathered from the members' own records, and the series may have further members that aren't given here. A pair of members is compared in the methods that have both. The methods disagree on it if two put it in opposite orders, each by more than any stated margin, and it's otherwise too close to tell if one is within that margin. Signs are counted likewise. A percentage is null where the mean size is within the margin. Agreement between methods doesn't show that they're right.", "quantities": [{"quantity": "the mean solution energy of an extra atom that was put into a void, against its element, in eV", "methods_and_checks": ["Plane-wave PAW DFT, on paths that a learned potential proposed, in cells of 100 to 120 atoms that learned potentials quenched. The other methods are single points on them, and PBEsol's and RPBE's are scaled to their own volumes. This missed its check. In 16 scored cases in glasses of metals alone, the main method's mean barrier was on average 48% from the measured activation energy of diffusion (Hahn et al., 1987; Dörner and Mehrer, 1991; Sharma et al., 1994; Faupel et al., 2003; Rigoni et al., 2024), and too low in all, where our mark was 20%. So these single hops' barriers and rates shouldn't be taken for those of long-range diffusion. Changes between guests in one glass were off by a mean of 0.18 eV, or 65% of their measured size, and 8 of the 8 over 0.3 eV had the right sign. Ag's mean barrier in CuZr was 32% over a doubtful measurement that we had set aside beforehand. No solution energy was checked. Sites differ, so in nitrides and carbides a case's mean solution energy has a standard error of about 0.24 eV (34% of its typical size), and its mean barrier one of 0.23 eV (18%). In other hosts those are 0.16 eV (26%) and 0.18 eV (16%)."], "members": [{"member": "amorphous Ru₅₀Ti₅₀", "note": "In 4 of 6 places it took a host atom's site.", "PBEsol": -0.38, "RPBE": -0.34}, {"member": "amorphous Ru₅₀Zr₅₀", "note": "In 2 of 6 places it took a host atom's site.", "r²SCAN": -0.33, "PBEsol": -0.41, "RPBE": -0.3}, {"member": "amorphous Ru₅₀Ta₅₀", "note": "In 2 of 6 places it took a host atom's site. Its record has doubts on 1 of 6 places.", "r²SCAN": 0.14, "PBEsol": 0.05, "RPBE": 0.14}]}, {"quantity": "the mean barrier of the lowest single hop that was found from where it came to rest, in eV", "methods_and_checks": ["Plane-wave PAW DFT, on paths that a learned potential proposed, in cells of 100 to 120 atoms that learned potentials quenched. The other methods are single points on them, and PBEsol's and RPBE's are scaled to their own volumes. This missed its check. In 16 scored cases in glasses of metals alone, the main method's mean barrier was on average 48% from the measured activation energy of diffusion (Hahn et al., 1987; Dörner and Mehrer, 1991; Sharma et al., 1994; Faupel et al., 2003; Rigoni et al., 2024), and too low in all, where our mark was 20%. So these single hops' barriers and rates shouldn't be taken for those of long-range diffusion. Changes between guests in one glass were off by a mean of 0.18 eV, or 65% of their measured size, and 8 of the 8 over 0.3 eV had the right sign. Ag's mean barrier in CuZr was 32% over a doubtful measurement that we had set aside beforehand. No solution energy was checked. Sites differ, so in nitrides and carbides a case's mean solution energy has a standard error of about 0.24 eV (34% of its typical size), and its mean barrier one of 0.23 eV (18%). In other hosts those are 0.16 eV (26%) and 0.18 eV (16%)."], "members": [{"member": "amorphous Ru₅₀Ti₅₀", "note": "In 4 of 6 places it took a host atom's site.", "r²SCAN": 1.27, "PBEsol": 1.14, "RPBE": 1.13}, {"member": "amorphous Ru₅₀Zr₅₀", "note": "In 2 of 6 places it took a host atom's site.", "r²SCAN": 1.33, "PBEsol": 1.39, "RPBE": 1.28}, {"member": "amorphous Ru₅₀Ta₅₀", "note": "In 2 of 6 places it took a host atom's site. Its record has doubts on 1 of 6 places.", "r²SCAN": 1.83, "PBEsol": 1.88, "RPBE": 1.72}], "agreement": {"margin": 0.05, "all methods": {"on_each_member's_sign": {"agree": 3, "disagree": 0}, "on_each_pair's_order": {"agree": 3, "disagree": 0}}, "PBEsol against r²SCAN": {"on_each_member's_sign": {"agree": 3, "disagree": 0}, "on_each_pair's_order": {"agree": 3, "disagree": 0}, "mean_difference": -0.00667, "mean_absolute_difference_as_percent_of_the_mean_size": 5.4, "mean_absolute_difference_in_changes_between_members_as_percent_of_their_mean_size": 33.9}, "RPBE against r²SCAN": {"on_each_member's_sign": {"agree": 3, "disagree": 0}, "on_each_pair's_order": {"agree": 3, "disagree": 0}, "mean_difference": -0.1, "mean_absolute_difference_as_percent_of_the_mean_size": 6.8, "mean_absolute_difference_in_changes_between_members_as_percent_of_their_mean_size": 16.1}}}, {"quantity": "the mean energy at that hop's top, against the guest's element, in eV", "methods_and_checks": ["Plane-wave PAW DFT, on paths that a learned potential proposed, in cells of 100 to 120 atoms that learned potentials quenched. The other methods are single points on them, and PBEsol's and RPBE's are scaled to their own volumes. This missed its check. In 16 scored cases in glasses of metals alone, the main method's mean barrier was on average 48% from the measured activation energy of diffusion (Hahn et al., 1987; Dörner and Mehrer, 1991; Sharma et al., 1994; Faupel et al., 2003; Rigoni et al., 2024), and too low in all, where our mark was 20%. So these single hops' barriers and rates shouldn't be taken for those of long-range diffusion. Changes between guests in one glass were off by a mean of 0.18 eV, or 65% of their measured size, and 8 of the 8 over 0.3 eV had the right sign. Ag's mean barrier in CuZr was 32% over a doubtful measurement that we had set aside beforehand. No solution energy was checked. Sites differ, so in nitrides and carbides a case's mean solution energy has a standard error of about 0.24 eV (34% of its typical size), and its mean barrier one of 0.23 eV (18%). In other hosts those are 0.16 eV (26%) and 0.18 eV (16%)."], "members": [{"member": "amorphous Ru₅₀Ti₅₀", "note": "In 4 of 6 places it took a host atom's site.", "PBEsol": 0.76, "RPBE": 0.79}, {"member": "amorphous Ru₅₀Zr₅₀", "note": "In 2 of 6 places it took a host atom's site.", "r²SCAN": 1.01, "PBEsol": 0.98, "RPBE": 0.99}, {"member": "amorphous Ru₅₀Ta₅₀", "note": "In 2 of 6 places it took a host atom's site. Its record has doubts on 1 of 6 places.", "r²SCAN": 1.98, "PBEsol": 1.94, "RPBE": 1.87}]}]}